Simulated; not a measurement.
{"formula": "C12H20O4", "space_group": "P2_1", "property": "spin–orbit splittings at the band edges", "method": {"name": "r²SCAN with spin–orbit coupling", "program": "dft", "known_error": "In our tests on 11 semiconductors with no atom heavier than tellurium, r²SCAN's split-off energies were typically 5% under the measured ones (in Carrier and Wei, arXiv:cond-mat/0403409), while its gaps are usually too narrow, and its spin splittings have had only one test against measurement (Sakano et al., arXiv:1205.3005)."}, "notes": ["The bands, and so the gap, were made self-consistent with spin–orbit coupling, with no atom moved.", "Coordinates of k are in the reciprocal axes of the conventional cell.", "The remaining notes are on the crystal's structure and ground state.", "In a crystal of molecules, the gap in r²SCAN+rVV10 was typically 35 to 45% narrower than by G₀W₀ in our tests."], "structure": {"cell": {"a": 10.313, "b": 5.06, "c": 11.112, "beta": 112.23}, "sites": [["C", "2a", 0.0004, 0, 0.1747], ["C", "2a", 0.0396, 0.2245, 0.7944], ["C", "2a", 0.1419, 0.7317, 0.4141], ["C", "2a", 0.1551, 0.0534, 0.251], ["C", "2a", 0.1752, 0.6809, 0.5568], ["C", "2a", 0.1867, 0.0109, 0.394], ["C", "2a", 0.1939, 0.1687, 0.8633], ["C", "2a", 0.3305, 0.7306, 0.6281], ["C", "2a", 0.3676, 0.0118, 0.6021], ["C", "2a", 0.4422, 0.5093, 0.1817], ["C", "2a", 0.4776, 0.5607, 0.3262], ["C", "2a", 0.4893, 0.233, 0.1626], ["H", "2a", 0.0229, 0.5796, 0.1767], ["H", "2a", 0.0105, 0.6891, 0.9835], ["H", "2a", 0.064, 0.6438, 0.7984], ["H", "2a", 0.1159, 0.8193, 0.5922], ["H", "2a", 0.1258, 0.1506, 0.4281], ["H", "2a", 0.1466, 0.4803, 0.5735], ["H", "2a", 0.1833, 0.2535, 0.2322], ["H", "2a", 0.2004, 0.5913, 0.3775], ["H", "2a", 0.2171, 0.9143, 0.2188], ["H", "2a", 0.2222, -0.0204, 0.8329], ["H", "2a", 0.2197, 0.1628, 0.9679], ["H", "2a", 0.2557, 0.3245, 0.8422], ["H", "2a", 0.3062, 0.1499, 0.6363], ["H", "2a", 0.3296, 0.5292, 0.1253], ["H", "2a", 0.392, 0.5937, 0.5932], ["H", "2a", 0.4201, 0.4235, 0.3644], ["H", "2a", 0.4275, 0.0855, 0.1907], ["H", "2a", 0.4503, 0.761, 0.3448], ["H", "2a", 0.4753, 0.1974, 0.0615], ["H", "2a", 0.4958, 0.6544, 0.1436], ["O", "2a", 0.0043, 0.1991, 0.6576], ["O", "2a", 0.0326, 0.5112, 0.9621], ["O", "2a", 0.3322, 0.0496, 0.4659], ["O", "2a", 0.3654, 0.6905, 0.7635]], "relaxed_in": "r²SCAN+rVV10", "starting_structure": "a measured one from the Crystallography Open Database"}, "values": {"r²SCAN_gap_without_the_coupling_eV": 5.5, "r²SCAN_gap_with_the_coupling_eV": 5.5, "valence_top_at": "Γ", "conduction_bottom_at": "near k = (0.46, 0, −0.29)", "valence_spin_splitting_meV": 0, "valence_spin_splitting_coefficient_α_eV_Å": "under 0.05", "conduction_spin_splitting_meV": 0}, "ground_state": {"method": "r²SCAN+rVV10", "program": "dft", "energy_above_hull_meV_per_atom": 148, "magnetic_order": "none"}, "notes_on_the_results": {"notes": ["Without the coupling, neither edge is a threefold level that lies clear of the other bands, so no split-off energy is given.", "Spins at the valence edge: the band's two branches lie within 1 meV of each other. Near Γ they have no splitting that is linear in k, or one with a coefficient under 0.05 eV Å.", "Spins at the conduction edge: the band's two branches lie within 1 meV of each other. The edge lies 0.120 Å⁻¹ from the zone-boundary point k = (0.5, 0, −0.5), where time reversal makes them meet, and 4.5 meV lower than the band there. That is more than the splitting, so the edge has been moved by something else, and no linear coefficient describes it.", "The remaining notes are on the crystal's structure and ground state.", "Its volume ends 5% smaller than in the measured structure from which it began. The calculation leaves out thermal and zero-point expansion."]}, "run_times": {"this_property": ["r²SCAN single point, 2 runs (72 atoms): 22 s (24 k-points) and 29 s (80 k-points) on 16 vCPUs (Intel Xeon).", "r²SCAN single point with band energies, 3 runs (72 atoms, 24 k-points): from 21 s (bands at 11 k-points) to 46 s (bands at 56 k-points) on 16 vCPUs (Intel Xeon), summing to 90 s.", "r²SCAN+SOC single point with band energies (72 atoms, 24 k-points, with a search for the band edges over many further k-points): 4.9 min on 16 vCPUs (Intel Xeon).", "Together these used 1.9 vCPU-hours."]}}